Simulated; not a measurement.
{"formula": "Ca2TiSnSi2O10", "space_group": "P-1", "property": "elastic stiffness", "method": {"name": "r²SCAN, from the stresses under strains of about 1% with the atoms relaxed, at 0 K", "program": "dft", "known_error": "In our tests of r²SCAN on semiconductors and insulators without moments, the bulk modulus was typically 6% from the measured one (167 crystals), and the shear modulus 4%, mostly too high (57)."}, "notes": ["The constants are the independent ones, in Voigt's notation, with x along a and y in the plane of a and b.", "The first three moduli are a polycrystal's, as Hill's means of Reuss's and Voigt's bounds, and they give the sound speeds and the Debye temperature. The hydrostatic bulk modulus is a single crystal's, in the limit of zero pressure. The minimum conductivity is Cahill's estimate of what vibrations alone would carry in the same solid fully disordered, at high temperature, and isn't the crystal's.", "An elastically stable crystal can still have unstable vibrations.", "The values leave out spin–orbit coupling.", "The remaining notes are on the crystal's structure and ground state.", "In a wide-gap oxide of Ti, V, Nb, Ta, Mo or W, the gap in r²SCAN is typically 0 to 15% below the measured edge of absorption, by our tests."], "structure": {"cell": {"a": 5.462, "b": 5.534, "c": 7.132, "alpha": 104.47, "beta": 103.35, "gamma": 106.02}, "sites": [["Ca", "2i", 0.3334, 0.6666, 0.2245], ["Ti", "1a", 0, 0, 0], ["Sn", "1b", 0, 0, 0.5], ["Si", "2i", 0.3211, 0.6837, 0.7513], ["O", "2i", 0.0799, 0.9243, 0.2405], ["O", "2i", 0.1001, 0.6843, 0.8735], ["O", "2i", 0.2682, 0.3871, 0.5994], ["O", "2i", 0.3222, 0.8879, 0.6206], ["O", "2i", 0.386, 0.2418, 0.0783]], "relaxed_in": "r²SCAN", "starting_structure": "a calculated one from the Materials Project"}, "values": {"bulk_modulus_GPa": 128, "shear_modulus_GPa": 67.2, "young_modulus_GPa": 172, "poisson_ratio": 0.28, "elastically_stable": true, "elastic_constants_GPa": {"C11": 227, "C12": 93.1, "C13": 93.1, "C22": 247, "C23": 76.3, "C33": 224, "C44": 76.2, "C55": 72.9, "C66": 84.0, "C14": -5.5, "C15": 36.6, "C16": -51.0, "C24": 28.6, "C25": 8.3, "C26": -24.2, "C34": -15.8, "C35": -3.9, "C36": -8.1, "C45": 21.0, "C46": 9.5, "C56": 14.6}, "density_g_per_cm3": 4.05, "hydrostatic_bulk_modulus_GPa": 119, "bulk_modulus_bounds_GPa": [119, 136], "shear_modulus_bounds_GPa": [58.8, 75.7], "universal_anisotropy_index": 1.6, "bulk_over_shear_modulus": 1.9, "young_moduli_along_x_y_z_GPa": [120, 183, 166], "linear_compressibilities_along_x_y_z_per_TPa": [3.87, 2.37, 2.15], "longitudinal_sound_speed_km_per_s": 7.33, "transverse_sound_speed_km_per_s": 4.08, "mean_sound_speed_km_per_s": 4.54, "debye_temperature_K": 592, "minimum_lattice_thermal_conductivity_W_per_m_K": 1.7}, "ground_state": {"method": "r²SCAN", "program": "dft", "energy_above_hull_meV_per_atom": 1, "magnetic_order": "none"}, "run_times": {"this_property": ["r²SCAN relaxation in a fixed cell for the elastic constants, 5 runs (16 atoms, 120 k-points): from 9 s (2 steps) to 16 s (6 steps) on 16 vCPUs (AMD EPYC), summing to 63 s.", "r²SCAN relaxation in a fixed cell for the elastic constants, 8 runs (16 atoms, 120 k-points): from 27 s to 1.7 min (both of those: 6 steps) on 4 vCPUs, summing to 7.4 min.", "Together these used 46 vCPU-minutes."]}}